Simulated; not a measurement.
{"series": "H2* + Cl* → HCl* + H* on NiSi(111)", "what_changes": "the layer that covers the face", "about": "These values are gathered from the members' own records, and the series may have further members that aren't given here. A pair of members is compared in the methods that have both. The methods disagree on it if two put it in opposite orders, each by more than any stated margin, and it's otherwise too close to tell if one is within that margin. Signs are counted likewise. A percentage is null where the mean size is within the margin. Agreement between methods doesn't show that they're right.", "quantities": [{"quantity": "the top above the reactants, in eV", "methods_and_checks": ["Plane-wave PAW DFT. rev-vdW-DF2 made the structures and vibrations, from starts that learned potentials proposed, and r²SCAN+rVV10, optB88-vdW and RPBE are single points on those structures. optB88-vdW is close kin to rev-vdW-DF2, so their agreement shows little. RPBE has no dispersion, so it binds large fragments too weakly, to the slab and to each other. A star marks what is adsorbed. Energies are electronic, with no zero-point energy unless they say so. PET-MAD ran with D3 dispersion. A covered cell keeps its whole layer, and no barrier to getting through that is counted. Against 15 barriers of small molecules on Ru, Rh, Ir and NiAl, derived from measurements (three are those of functionals that match molecular beams, one of them RPBE), the mean absolute error was 0.41 eV (46% of the mean size) in rev-vdW-DF2, 0.50 (55%) in r²SCAN+rVV10, 0.35 (39%) in optB88-vdW and 0.16 (18%) in RPBE. On average rev-vdW-DF2 put the 7 from the gas 0.56 eV (77%) too low, the 5 splittings on the surface 0.29 eV (31%) too low and the 3 recombinations 0.28 eV (22%) too high. In rev-vdW-DF2, 29 differences between them of over 0.2 eV (0.87 on average) were 58% off, and 86% had the right sign. So rev-vdW-DF2 missed our pass mark (0.2 eV and 25%, with differences under 50% off and 85% right in sign). RPBE met it. Trends between faces are barely tested. No measured case had a halogen, a precursor or a large ligand, or was on Mo or a silicide. That check is of clean faces. Among spectators only two values were checked, water's binding among O on Ru and CO's barrier to burning among O on Rh (with 0.44 of a layer, against the measured 0.5), and the mean absolute error was 0.18 eV (20% of the mean size) in rev-vdW-DF2, 0.33 (37%) in r²SCAN+rVV10, 0.18 (21%) in optB88-vdW and 0.27 (30%) in RPBE. These are too few for a pass."], "members": [{"member": "none", "rev-vdW-DF2": 1.21, "r²SCAN+rVV10": 1.2, "optB88-vdW": 1.28, "RPBE": 1.31}, {"member": "Cl*, 8 in the cell, or 6.9 a nm²", "note": "Its own record lists doubts. ", "rev-vdW-DF2": 0.93, "r²SCAN+rVV10": 0.94, "optB88-vdW": 1.01, "RPBE": 1.13}], "agreement": {"margin": 0.05, "all methods but RPBE": {"on_each_member's_sign": {"agree": 2, "disagree": 0}, "on_each_pair's_order": {"agree": 1, "disagree": 0}}, "all methods": {"on_each_member's_sign": {"agree": 2, "disagree": 0}, "on_each_pair's_order": {"agree": 1, "disagree": 0}}, "r²SCAN+rVV10 against rev-vdW-DF2": {"on_each_member's_sign": {"agree": 2, "disagree": 0}, "on_each_pair's_order": {"agree": 1, "disagree": 0}, "mean_difference": 0.0, "mean_absolute_difference_as_percent_of_the_mean_size": 0.9, "mean_absolute_difference_in_changes_between_members_as_percent_of_their_mean_size": 7.1}, "optB88-vdW against rev-vdW-DF2": {"on_each_member's_sign": {"agree": 2, "disagree": 0}, "on_each_pair's_order": {"agree": 1, "disagree": 0}, "mean_difference": 0.075, "mean_absolute_difference_as_percent_of_the_mean_size": 7.0, "mean_absolute_difference_in_changes_between_members_as_percent_of_their_mean_size": 3.6}, "RPBE against rev-vdW-DF2": {"on_each_member's_sign": {"agree": 2, "disagree": 0}, "on_each_pair's_order": {"agree": 1, "disagree": 0}, "mean_difference": 0.15, "mean_absolute_difference_as_percent_of_the_mean_size": 14.0, "mean_absolute_difference_in_changes_between_members_as_percent_of_their_mean_size": 35.7}}}]}